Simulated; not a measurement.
{"formula": "CrSnO4", "space_group": "C2/m", "property": "Mössbauer parameters", "of": {"nucleus": "119Sn"}, "method": {"name": "r²SCAN", "program": "dft", "known_error": "In our tests its isomer shifts missed 27 measured ones by 0.12 mm/s on average, and its splittings were typically a quarter off, and too large for tin(II)."}, "notes": ["The parameters are for atoms at rest. Velocities are for the γ ray of 23.87 keV. They are calculated without the U, on the structure and in the magnetic order that r²SCAN+U gave. The splitting has the sign of eQVzz, for the excited level's tabulated quadrupole moment Q of −132 mb (Stone, IAEA, INDC(NDS)-0833, 2021).", "The hyperfine field rests on the calculated magnetic order, leaves out its orbital and dipolar parts, and isn't given as a value. At Sb in Pd₂MnSb it was 15% too large (Phys. Rev. C 13, OSTI 7362589).", "The isomer shift is against CaSnO₃ or SnO₂, from the density at the nucleus by a straight line that is fitted to the measured shifts of 27 sites. How well it ranks similar crystals hasn't been tested.", "Spin–orbit coupling is left out, which can move the gradients at and beside Sn. In our tests it moved some heavy elements' by next to nothing, and Bi's in Bi₂Se₃ by over half.", "The gradients are those of the magnetic state, whose order, uneven filling of the orbitals or slight distortion can give a site a gradient or an asymmetry that the structure's symmetry forbids.", "The remaining notes are on the crystal's structure and ground state.", "r²SCAN+U can choose the wrong magnetic order, or give one to a crystal that really has none.", "With a U, an order of the d orbitals can distort a crystal far more than it really does."], "caution": "The crystal's structure or ground state is in some doubt; see the notes after the results.", "structure": {"cell": {"a": 6.552, "b": 6.492, "c": 3.063, "beta": 91.56}, "sites": [["Cr", "2a", 0, 0, 0], ["Sn", "2d", 0, 0.5, 0.5], ["O", "4g", 0, 0.2942, 0], ["O", "4i", 0.1825, 0, 0.4882]], "relaxed_in": "r²SCAN+U (U = 1 eV on Cr)", "starting_structure": "a calculated one, made by putting other elements into a structure from the Materials Project or the Crystallography Open Database and relaxing it with the learned potential PET-OMat"}, "values": {"sites": {"Sn": {"isomer_shift_mm_per_s": 0.1, "quadrupole_splitting_mm_per_s": 0.42, "Vzz_1e21_V_per_m2": -4.79, "asymmetry": 0.53, "Vzz_axis": "along c", "contact_hyperfine_field_T": null}}}, "ground_state": {"method": "r²SCAN+U", "program": "dft", "energy_above_hull_meV_per_atom": 80, "magnetic_order": "ferromagnetic"}, "notes_on_the_results": {"notes": ["At Sn the calculation gives a contact hyperfine field of +20.3 T, counted as positive along the crystal's net spin moment.", "By Löwdin's projections, Sn's valence shell holds 0.81 s and 1.45 p electrons, of which the p orbital along the axis of Vzz holds 0.48 electrons, and the two across it 0.48 each on average. These counts move charge from anions to cations, so they compare only between sites with like neighbours, and to about 0.03 electron. In our tests an imbalance of under 0.2 electron followed the gradient poorly. In a few test crystals an s electron was worth about +3.6 mm/s of shift, and a p electron −0.4.", "The remaining notes are on the crystal's structure and ground state.", "The crystal's relaxation began in space group Cmmm with 6 atoms in the primitive cell, and didn't keep that symmetry.", "Another structure of this formula, one from Alexandria in space group P2_1/c, lies 11 meV per atom below the crystal.", "The electrons with a U may settle in several states, and this is the lowest that a search found in this cell.", "In our tests on oxides of tetravalent or pentavalent Cr, so narrow a gap in r²SCAN with a U was typically a quarter of HSE06's. So it may be several times too narrow, though the only one that we could set against measurement was too wide."]}, "run_times": {"this_property": ["r²SCAN single point, 3 runs (6 atoms, spin-polarised): from 14 s (144 k-points) to 43 s (576 k-points) on 4 vCPUs (AMD EPYC), summing to 97 s.", "r²SCAN single point with electric field gradients (6 atoms, 576 k-points, spin-polarised): 37 s on 4 vCPUs (AMD EPYC).", "Together these used 8.9 vCPU-minutes."]}}